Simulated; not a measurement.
{"formula": "Hf2TiAl", "space_group": "P4/mmm", "property": "electric field gradients and quadrupole couplings", "method": {"name": "r²SCAN", "program": "dft", "known_error": "In our tests on 74 crystals, none a known magnet or with a U, 83 quadrupole couplings lay typically 10% from the measured ones, but small ones can be far off, and in four salts with nearly degenerate d orbitals Fe's Mössbauer splittings were mostly 1.6 to 3 times too large."}, "notes": ["The gradients are for atoms at rest. Vzz is the tensor's principal value of largest size. A coupling is the size of eQVzz/h, for the isotope's tabulated quadrupole moment Q (Stone, IAEA, INDC(NDS)-0833, 2021).", "Spin–orbit coupling is left out, which can move the gradients at and beside Hf. In our tests it moved some heavy elements' by next to nothing, and Bi's in Bi₂Se₃ by over half."], "caution": "Some of these results are doubtful; see the notes after them.", "structure": {"cell": {"a": 4.266, "c": 4.169}, "sites": [["Hf", "2e", 0, 0.5, 0.5], ["Ti", "1a", 0, 0, 0], ["Al", "1c", 0.5, 0.5, 0]], "relaxed_in": "r²SCAN", "starting_structure": "a calculated one from the Alexandria database"}, "values": {"sites": {"Hf": {"Vzz_1e21_V_per_m2": -4.86, "asymmetry": 0.14, "isotope": "177Hf", "quadrupole_coupling_size_MHz": 396, "highest_NQR_line_MHz": 84.7}, "Ti": {"Vzz_1e21_V_per_m2": -2.84, "asymmetry": 0.05, "isotope": "49Ti", "quadrupole_coupling_size_MHz": 17.0, "highest_NQR_line_MHz": 3.64}, "Al": {"Vzz_1e21_V_per_m2": -0.47, "asymmetry": 0.08, "Vzz_axis": "along c", "isotope": "27Al", "quadrupole_coupling_size_MHz": 1.68, "highest_NQR_line_MHz": 0.502}}}, "ground_state": {"method": "r²SCAN", "program": "dft", "energy_above_hull_meV_per_atom": 35, "magnetic_order": "antiferromagnetic", "kind_of_order_is_decided_in_this_method": false}, "notes_on_the_results": {"notes": ["By Löwdin's projections, Al's p orbital along the axis of Vzz holds 0.86 electrons, and the two across it 0.87 each on average. These counts move charge from anions to cations, so they compare only between sites with like neighbours, and to about 0.03 electron. In our tests an imbalance of under 0.2 electron followed the gradient poorly.", "At Hf and Ti, a coarser mesh of k-points may change the gradient by up to a quarter, or by 0.04 × 10²¹ V/m² where it is small.", "The gradients are those of the magnetic state, whose order, uneven filling of the orbitals or slight distortion can give a site a gradient or an asymmetry that the structure's symmetry forbids. Where it makes a site's atoms differ, the largest is given. Vzz runs from −4.86 to −4.35 at Hf. An NQR line leaves out the hyperfine field of that order, which would split it.", "The remaining notes are on the crystal's structure and ground state.", "The magnetic order is undecided, since the lowest states are too close to rank with confidence. Only some starts reach its moments, and DFT often gives such a metal moments that the real one lacks, so this one's may not be real."]}, "run_times": {"this_property": ["r²SCAN single point with electric field gradients, 2 runs (8 atoms, spin-polarised): 50 s (1,210 k-points) and 86 s (2,548 k-points) on 16 vCPUs (AMD EPYC).", "r²SCAN single point (8 atoms, 1,408 k-points, spin-polarised): 73 s on 16 vCPUs (AMD EPYC).", "Together these used 56 vCPU-minutes."]}}